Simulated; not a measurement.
{"formula": "Ca4As3", "space_group": "Pbam", "property": "point defect", "of": {"defect": "P on As's site", "site": ["As", "8i", 0.1631, 0.1763, 0.2335]}, "method": {"name": "r²SCAN+rVV10 supercell at one k-point, searched from several starting structures in PBEsol, corrected for its size, and set against HSE06's band edges", "program": "VASP 6.6.1, with our DFT code for the band edges and the permittivity, and pydefect 0.10.1 for the correction"}, "caution": "Some of these results are doubtful; see the notes after them.", "structure": {"cell": {"a": 11.48, "b": 12.018, "c": 10.346}, "sites": [["Ca", "4e", 0, 0, 0.1852], ["Ca", "4g", 0.1014, 0.2929, 0], ["Ca", "4g", 0.2261, 0.5766, 0], ["Ca", "4h", 0.1247, 0.1365, 0.5], ["Ca", "8i", 0.0938, 0.7357, 0.2725], ["Ca", "8i", 0.1762, 0.4338, 0.3235], ["As", "4f", 0, 0.5, 0.1218], ["As", "4g", 0.1394, 0.8571, 0], ["As", "4h", 0.0388, 0.5975, 0.5], ["As", "4h", 0.1354, 0.8864, 0.5], ["As", "8i", 0.1631, 0.1763, 0.2335]], "relaxed_in": "r²SCAN+rVV10", "starting_structure": "a measured one from the Crystallography Open Database"}, "values": {"host_band_gap_eV": 1.13, "stable_charges": [2, 0], "further_charges_may_be_stable": true, "transition_levels": [{"charges": "+2/0", "above_valence_band_eV": 0.15, "below_conduction_band_eV": 0.97}], "formation_energy_with_fermi_level_at_valence_band_top_eV": {"+2": -0.32, "0": -0.02}, "formation_energy_with_fermi_level_in_mid_gap_eV": -0.02, "growth_for_these_energies": {"favours_the_defect": "most", "chemical_potentials_from_elements_at_0_K_eV": {"P": -0.7, "As": -0.77}, "in_equilibrium_with": ["solid Ca₄P₃ (structure by analogy)"]}}, "ground_state": {"method": "r²SCAN+rVV10", "program": "our DFT code", "energy_above_hull_meV_per_atom": 0, "magnetic_order": "none"}, "notes_on_the_results": {"notes": ["Charges from +2 to −2 were calculated, in a supercell of 56 atoms whose images lie 10.3 Å apart. There, at one mean-value k-point, away from Γ, VASP relaxed 18 defect structures with PBEsol, and then, with r²SCAN+rVV10, the best at each charge that the defect held. A relaxation stops, often at its first step in the second functional, once it is predicted to gain under 4 meV more in the first or 8 meV in the second, and that gain is counted. One that runs out of steps may have up to 50 meV left. The size correction (after Kumagai and Oba) uses a static permittivity of 18 to 24 by axis. Of three sites it is on the one that is lowest at a charge of 0, by 0.03 and 0.22 eV in PBEsol. Its other charges were started only there, and on another site its levels may differ. Of the five sites that As has, only three were calculated.", "Aligned by the mean electrostatic potential, HSE06's valence-band top lies 0.19 eV below r²SCAN+rVV10's, and its conduction-band bottom 0.18 eV above r²SCAN+rVV10's, whose gap is 0.75 eV with the supercell's settings. Unless it is said below, a deep level stays put while those edges move, so its depth changes by that edge's shift.", "The level (+2/0) takes more than one electron at once, but there the charge +1 lies 0.06 eV higher with its hole self-trapped (and its self-interaction taken out), so near that a negative U isn't shown.", "At a charge of 0, it has 7 Ca at 2.80 to 3.21 Å, where As had 7 Ca at 2.83 to 3.24 Å. At a charge of +2, it has 8 Ca at 2.77 to 3.40 Å, where As had 7 Ca at 2.83 to 3.24 Å, and 2 As atoms have moved 0.7 to 0.8 Å off their sites.", "That near the valence-band top, and at so high a charge, (+2/0) may not lie in the gap at all, given the error of the correction for the cell's size.", "These further numbers aren't settled. The distortion that traps the hole costs 0.43 eV, so that its light would peak at 0.61 eV.", "With the Fermi level at the valence-band top, the formation energy is −0.11 eV at a charge of +1. By these runs that charge is never stable.", "With the Fermi level less than 0.16 eV above the valence-band top its energy is below zero, so it would form until it had pushed the Fermi level back. When neutral it costs about nothing, so it mixes freely with the host.", "The level (+2/0) lies inside r²SCAN's own valence band, and would leave the gap if it moved with that edge to HSE06's. An electron that might trap itself beside it wasn't sought. Only the nearest neighbours are listed, so longer bonds may be left out.", "The remaining notes are on the crystal's structure and ground state.", "An estimate puts this formula's other structure higher. It rests on a stored DFT result in ABINIT's r²SCAN, shifted by a fit to the scale of our DFT code's r²SCAN+rVV10. Only the shift depends on a structure that a learned potential relaxed.", "At its size, the gap in r²SCAN+rVV10 is typically 20 to 40% too narrow, by our tests, and can be under half the real one."], "on_the_method": {"known_error": "This sort of defect wasn't checked systematically, but donors' levels deeper than 0.1 eV were 0.4 eV from measured ones on average, and anion vacancies' 0.6 eV; formation energies were 0.5 eV off for Schottky and Frenkel pairs, nearly all in halides, and a like calculation of neutral oxygen vacancies was 0.8 eV off."}}, "run_times": {"this_property": ["Our DFT code, r²SCAN single point (56 atoms, 8 k-points): 45 s on 4 vCPUs (AMD EPYC).", "Our DFT code, r²SCAN single point (56 atoms, 36 k-points): 40 s on 16 vCPUs (AMD EPYC).", "Our DFT code, r²SCAN single point with band energies, 2 runs (56 atoms, 3×3×3 k-mesh): 30 s (bands at 8 k-points) and 70 s (bands at 42 k-points) on 16 vCPUs (AMD EPYC).", "Our DFT code, r²SCAN single point with band energies (56 atoms, 3×3×3 k-mesh, bands at 4 k-points): 80 s on 4 vCPUs (Intel Xeon 6975P-C).", "Our DFT code, HSE06 single point with band energies (56 atoms, 4 k-points, bands at 1 k-point): 35 min on 32 vCPUs (Intel Xeon).", "Our DFT code, r²SCAN DFPT Γ-point phonons, permittivity and Born charges with their ground state (56 atoms, 3×3×3 k-mesh, further k-points of its own for the field's response): 28 s on one H100 GPU.", "pydefect, finite-size charge corrections, 20 runs: 2 to 6 s each on 4 vCPUs (AMD EPYC), summing to 59 s.", "Its runs, timed or not, include those on the perfect crystal, and any on an element, but not those behind its hull of competing phases."]}}